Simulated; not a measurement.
{"formula": "Ti6MnTe2", "space_group": "P-62m", "property": "electric field gradients and quadrupole couplings", "method": {"name": "r²SCAN", "program": "dft", "known_error": "In our tests on 74 crystals, none a known magnet or with a U, 83 quadrupole couplings lay typically 10% from the measured ones, but small ones can be far off, and in four salts with nearly degenerate d orbitals Fe's Mössbauer splittings were mostly 1.6 to 3 times too large."}, "notes": ["The gradients are for atoms at rest. Vzz is the tensor's principal value of largest size. A coupling is the size of eQVzz/h, for the isotope's tabulated quadrupole moment Q (Stone, IAEA, INDC(NDS)-0833, 2021). A site's number counts its element's sites in the structure's order.", "Spin–orbit coupling is left out, which can move the gradients at and beside Te. In our tests it moved some heavy elements' by next to nothing, and Bi's in Bi₂Se₃ by over half.", "The gradients are those of the magnetic state, whose order, uneven filling of the orbitals or slight distortion can give a site a gradient or an asymmetry that the structure's symmetry forbids. Where it makes a site's atoms differ, the largest is given. An NQR line leaves out the hyperfine field of that order, which would split it.", "The remaining notes are on the crystal's structure and ground state.", "r²SCAN can give a metal moments that are too large, or that the real one lacks, and can choose the wrong order."], "caution": "Some of these results are doubtful; see the notes after them.", "structure": {"cell": {"a": 7.212, "c": 3.526}, "sites": [["Ti", "3f", 0.4001, 0, 0], ["Ti", "3g", 0.7618, 0, 0.5], ["Mn", "1a", 0, 0, 0], ["Te", "2d", "1/3", "2/3", 0.5]], "relaxed_in": "r²SCAN", "starting_structure": "a calculated one from the Open Quantum Materials Database"}, "values": {"sites": {"Ti1": {"Vzz_1e21_V_per_m2": -4.52, "asymmetry": 0.69, "isotope": "49Ti", "quadrupole_coupling_size_MHz": 27.0, "highest_NQR_line_MHz": 5.49}, "Ti2": {"Vzz_1e21_V_per_m2": 0.88, "asymmetry": 0.3, "isotope": "49Ti", "quadrupole_coupling_size_MHz": 5.27, "highest_NQR_line_MHz": 1.12}, "Mn": {"Vzz_1e21_V_per_m2": 1.97, "asymmetry": 0.0, "Vzz_axis": "along c", "isotope": "55Mn", "quadrupole_coupling_size_MHz": 15.7, "highest_NQR_line_MHz": 4.72}, "Te": {"Vzz_1e21_V_per_m2": -4.07, "asymmetry": 0.0}}}, "ground_state": {"method": "r²SCAN", "program": "dft", "energy_above_hull_meV_per_atom": 40, "magnetic_order": "ferromagnetic"}, "notes_on_the_results": {"notes": ["By Löwdin's projections, Mn's d orbitals hold 5.86 electrons, and dxy + dx²−y² − (dxz + dyz)/2 − dz² is −0.10, with z along the axis of Vzz. These counts move charge from anions to cations, so they compare only between sites with like neighbours, and to about 0.03 electron. A positive imbalance makes Vzz more positive, but uneven p orbitals, which aren't counted, often outweigh it.", "At Ti1, Ti2 and Te, a coarser mesh of k-points may change the gradient by up to a quarter, or by 0.04 × 10²¹ V/m² where it is small."]}, "run_times": {"this_property": ["r²SCAN single point with electric field gradients, 2 runs (9 atoms, spin-polarised): 68 s (1,458 k-points) and 2.2 min (3,312 k-points) on 16 vCPUs (AMD EPYC).", "r²SCAN single point (9 atoms, 672 k-points, spin-polarised): 3.3 min on 4 vCPUs (AMD EPYC).", "Together these used 66 vCPU-minutes."]}}